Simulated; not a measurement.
{"formula": "Ba2Sr4Ag", "space_group": "P2/m", "property": "electric field gradients and quadrupole couplings", "method": {"name": "r²SCAN", "program": "dft", "known_error": "In our tests on 74 crystals, none a known magnet or with a U, 83 quadrupole couplings lay typically 10% from the measured ones, but small ones can be far off, and in four salts with nearly degenerate d orbitals Fe's Mössbauer splittings were mostly 1.6 to 3 times too large."}, "notes": ["The gradients are for atoms at rest. Vzz is the tensor's principal value of largest size. A coupling is the size of eQVzz/h, for the isotope's tabulated quadrupole moment Q (Stone, IAEA, INDC(NDS)-0833, 2021). A site's number counts its element's sites in the structure's order.", "The remaining notes are on the crystal's structure and ground state.", "r²SCAN can give a metal moments that are too large, or that the real one lacks, and can choose the wrong order."], "caution": "Some of these results are doubtful; see the notes after them.", "structure": {"cell": {"a": 8.028, "b": 4.296, "c": 11.356, "beta": 104.88}, "sites": [["Ba", "2m", 0.2528, 0, 0.4989], ["Sr", "2m", 0.1338, 0, 0.8446], ["Sr", "2n", 0.3848, 0.5, 0.179], ["Ag", "1b", 0, 0.5, 0]], "relaxed_in": "r²SCAN", "starting_structure": "a calculated one from the Alexandria database"}, "values": {"sites": {"Ba": {"Vzz_1e21_V_per_m2": 4.77, "asymmetry": 0.56, "Vzz_axis": "along a (towards a neighbouring Ba)", "isotope": "137Ba", "quadrupole_coupling_size_MHz": 27.2, "highest_NQR_line_MHz": 14.3}, "Sr1": {"Vzz_1e21_V_per_m2": 2.98, "asymmetry": 0.1, "isotope": "87Sr", "quadrupole_coupling_size_MHz": 22.0, "highest_NQR_line_MHz": 3.66}, "Sr2": {"Vzz_1e21_V_per_m2": -3.0, "asymmetry": 0.2, "isotope": "87Sr", "quadrupole_coupling_size_MHz": 22.1, "highest_NQR_line_MHz": 3.67}, "Ag": {"Vzz_1e21_V_per_m2": 3.06, "asymmetry": 0.4}}}, "ground_state": {"method": "r²SCAN", "program": "dft", "energy_above_hull_meV_per_atom": 74, "magnetic_order": "ferromagnetic", "kind_of_order_is_decided_in_this_method": false}, "notes_on_the_results": {"notes": ["The run for the nuclei lost most of the crystal's weak moments, so its values aren't those of the magnetic state.", "At Sr1, Sr2 and Ag, a coarser mesh of k-points may change the gradient by up to a quarter, or by 0.04 × 10²¹ V/m² where it is small.", "The remaining notes are on the crystal's structure and ground state.", "The magnetic order is undecided, since a rougher run with opposed spins, which are slight within the atomic spheres, ended near or below parallel spins and wasn't followed up."]}, "run_times": {"this_property": ["r²SCAN single point with electric field gradients, 2 runs (7 atoms, spin-polarised): 6.2 min (480 k-points) and 11 min (1,056 k-points) on 16 vCPUs (Intel Xeon)."]}}